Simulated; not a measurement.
{"formula": "Na2SeO4", "space_group": "Fddd", "property": "refractive index and optical absorption", "method": {"name": "r²SCAN by independent particles, moved to HSE06's gap, without excitons, local fields, phonons or spin–orbit coupling", "program": "dft", "known_error": "In our tests on 54 crystals with direct gaps over 1.2 eV, it missed the refractive index measured below the gap by 3% on average, while Abbe numbers were about a quarter too high, and absorption near the edge was often only half the measured."}, "notes": ["The remaining notes are on the crystal's structure and ground state.", "The gap in r²SCAN is typically 20 to 30% too narrow, by our tests."], "caution": "The crystal's structure or ground state is in some doubt; see the notes after the results.", "values": {"refractive_index_at_long_wavelengths": 1.6, "electronic_permittivity": 2.54, "refractive_index_at_589_nm": 1.61, "refractive_index_at_589_nm_by_polarisation": {"along a": 1.61, "along b": 1.63, "along c": 1.59}, "birefringence_at_long_wavelengths": 0.035, "birefringence_at_589_nm": 0.037, "abbe_number": 55, "onset_of_direct_absorption_at_1_per_μm_eV": 6.23, "onset_above_band_gap_eV": 0.58, "onset_of_direct_absorption_at_10_per_μm_eV": 6.86, "direct_absorption_at_589_nm_per_μm": 0, "efficiency_of_an_ideal_solar_cell_0.5_μm_thick_by_direct_absorption_percent": 0.0}, "measured": ["Measured: refractive index 1.52 (powder, at 589 nm, middle principal value, grain immersion).", "Measured: refractive index 1.534 (powder, at 589 nm, greatest principal value, grain immersion).", "Measured: refractive index 1.506 (powder, at 589 nm, least principal value, grain immersion)."], "structure": {"origin_choice": 2, "cell": {"a": 6.091, "b": 10.09, "c": 12.549}, "sites": [["Na", "16f", 0.125, 0.4403, 0.125], ["Se", "8a", 0.125, 0.125, 0.125], ["O", "32h", 0.03, 0.2763, 0.4477]], "relaxed_in": "r²SCAN", "starting_structure": "a measured one from the Crystallography Open Database"}, "ground_state": {"method": "r²SCAN", "program": "dft", "energy_above_hull_meV_per_atom": 0, "magnetic_order": "none"}, "notes_on_the_results": {"notes": ["Every transition is moved up by 1.28 eV, which makes the least direct gap 5.72 eV, as in HSE06. The band gap in HSE06 is 5.65 eV, and without phonons nothing is absorbed between the two.", "The transition across r²SCAN's least direct gap, at Γ, is forbidden or nearly so: its Kane energy 2|p|²/m is under 0.01 eV. The first transition at that point whose mean Kane energy is 1 eV or more lies 0.93 eV higher.", "Direct absorption that is under 1 per μm, but can still matter in a thick piece, begins at the least direct gap of 5.72 eV.", "Some polarisation reaches 1 per μm at 6.03 eV, and at 6.67 eV all of them do, a spread of 0.64 eV. By axis, it is first reached at 6.03 eV along a, 6.20 eV along b and 6.67 eV along c.", "Up to 13 eV, the mean ε₂, smoothed, has peaks of 2.0 at 8.3 eV, 3.5 at 10.4 eV and 3.9 at 12.0 eV.", "The onsets share the error of HSE06's gap. In our tests on crystals other than halides to which it gave 4 to 6 eV, HSE06 missed 14 measured band gaps by 0.4 eV on average, nearly always too narrow, and 28 edges of absorption by as much, either way.", "The remaining notes are on the crystal's structure and ground state.", "Learned potentials relaxed some other structures of this formula and put them higher, and DFT didn't calculate them, so one may still be lower."]}, "run_times": {"this_property": ["HSE06 single point with band energies (14 atoms, 32 k-points, bands at 2 k-points): 18 s on 16 vCPUs (AMD EPYC).", "r²SCAN single point with independent-particle optics, 2 runs (14 atoms, 96 k-points): 9 s (1 k-point for the optics, 25 empty bands) and 3.4 min (42 empty bands) on 4 vCPUs (AMD EPYC).", "Together these used 19 vCPU-minutes."]}}